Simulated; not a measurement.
{"formula": "CaCoRuC2", "space_group": "I-4m2", "property": "Mössbauer parameters", "of": {"nucleus": "99Ru"}, "method": {"name": "r²SCAN", "program": "dft", "known_error": "In our tests its isomer shifts missed 11 measured ones by 0.06 mm/s on average, of a range of 1.9."}, "notes": ["The parameters are for atoms at rest. Velocities are for the γ ray of 89.4 keV. The coupling is eQVzz, for the excited level's tabulated quadrupole moment Q of +231 mb (Stone, IAEA, INDC(NDS)-0833, 2021).", "The isomer shift is against Ru metal, from the density at the nucleus by a straight line that is fitted to the measured shifts of 11 sites. Four of those are complex ions, which we calculated in salts of our own choice. We haven't compared this nucleus's calculated couplings with measured ones.", "The remaining notes are on the crystal's structure and ground state.", "r²SCAN puts the magnetic metals Cr, Fe and Co too low in energy beside many of their compounds, so one that has been made can seem unstable, most of all where that element is among its competing phases."], "values": {"sites": {"Ru": {"isomer_shift_mm_per_s": -0.06, "quadrupole_coupling_mm_per_s": 0.8, "Vzz_1e21_V_per_m2": 10.4, "asymmetry": 0, "Vzz_axis": "along c"}}}, "structure": {"cell": {"a": 3.55, "c": 10.176}, "sites": [["Ca", "2a", 0, 0, 0], ["Co", "2c", 0, 0.5, 0.25], ["Ru", "2d", 0, 0.5, 0.75], ["C", "4e", 0, 0, 0.3389]], "relaxed_in": "r²SCAN", "starting_structure": "a guess, made by putting other elements into a structure that a learned potential had relaxed, and scaling its cell"}, "ground_state": {"method": "r²SCAN", "program": "dft", "energy_above_hull_meV_per_atom": 173, "magnetic_order": "none"}, "notes_on_the_results": {"notes": ["By Löwdin's projections, Ru's d orbitals hold 7.12 electrons, and dxy + dx²−y² − (dxz + dyz)/2 − dz² is −0.28, with z along the axis of Vzz. These counts move charge from anions to cations, so they compare only between sites with like neighbours, and to about 0.03 electron. A positive imbalance makes Vzz more positive, but uneven p orbitals, which aren't counted, often outweigh it."]}, "run_times": {"this_property": ["r²SCAN single point with electric field gradients, 2 runs (5 atoms): 24 s (3,087 k-points) and 42 s (6,561 k-points) on 4 vCPUs (AMD EPYC).", "r²SCAN single point (5 atoms, 1,600 k-points): 16 s on 4 vCPUs (AMD EPYC).", "Together these used 5.5 vCPU-minutes."]}}